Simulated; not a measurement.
{"formula": "KCaCrBr6", "space_group": "P-31c", "property": "electric field gradients and quadrupole couplings", "method": {"name": "r²SCAN+U+rVV10 (U = 1 eV on Cr)", "program": "dft", "known_error": "In our tests on 74 crystals, none a known magnet or with a U, 83 quadrupole couplings lay typically 10% from the measured ones, but small ones can be far off, and in four salts with nearly degenerate d orbitals Fe's Mössbauer splittings were mostly 1.6 to 3 times too large."}, "notes": ["The gradients are for atoms at rest. Vzz is the tensor's principal value of largest size. A coupling is the size of eQVzz/h, for the isotope's tabulated quadrupole moment Q (Stone, IAEA, INDC(NDS)-0833, 2021).", "The gradients are those of the magnetic state, whose order, uneven filling of the orbitals or slight distortion can give a site a gradient or an asymmetry that the structure's symmetry forbids. Where it makes a site's atoms differ, the largest is given. An NQR line leaves out the hyperfine field of that order, which would split it.", "The remaining notes are on the crystal's structure and ground state.", "In our tests on five chlorides and bromides, the gap in r²SCAN with a U was up to 1.5 eV too narrow.", "r²SCAN+U+rVV10 can choose the wrong magnetic order, or give one to a crystal that really has none."], "caution": "The crystal's structure or ground state is in some doubt; see the notes after the results.", "values": {"sites": {"K": {"Vzz_1e21_V_per_m2": -0.42, "asymmetry": 0.0, "isotope": "39K", "quadrupole_coupling_size_MHz": 0.606, "highest_NQR_line_MHz": 0.303}, "Ca": {"Vzz_1e21_V_per_m2": 1.07, "asymmetry": 0.0, "isotope": "43Ca", "quadrupole_coupling_size_MHz": 1.05, "highest_NQR_line_MHz": 0.226}, "Cr": {"Vzz_1e21_V_per_m2": -0.129, "asymmetry": 0.0, "isotope": "53Cr", "quadrupole_coupling_size_MHz": 0.469, "highest_NQR_line_MHz": 0.235}, "Br": {"Vzz_1e21_V_per_m2": 24.6, "asymmetry": 0.42, "Vzz_axis": "towards a neighbouring Cr", "isotope": "79Br", "quadrupole_coupling_size_MHz": 184, "highest_NQR_line_MHz": 94.6}}}, "structure": {"cell": {"a": 7.069, "c": 13.446}, "sites": [["K", "2b", 0, 0, 0], ["Ca", "2c", "1/3", "2/3", 0.25], ["Cr", "2d", "2/3", "1/3", 0.25], ["Br", "12i", 0.0368, 0.3859, 0.6388]], "relaxed_in": "r²SCAN+U+rVV10 (U = 1 eV on Cr)", "starting_structure": "a calculated one from the Alexandria database"}, "ground_state": {"method": "r²SCAN+U+rVV10", "program": "dft", "energy_above_hull_meV_per_atom": 46, "magnetic_order": "ferromagnetic", "kind_of_order_is_decided_in_this_method": false}, "notes_on_the_results": {"notes": ["By Löwdin's projections, Br's p orbital along the axis of Vzz holds 1.69 electrons, and the two across it 1.90 each on average. These counts move charge from anions to cations, so they compare only between sites with like neighbours, and to about 0.03 electron. In our tests such counts followed large changes of a gradient, but not always those of about 10%.", "The remaining notes are on the crystal's structure and ground state.", "The magnetic order is undecided, since the lowest states are too close to rank with confidence. The spins lie 7.1 Å or more apart and hardly couple, so they would be paramagnetic at all but the lowest temperatures."]}, "run_times": {"this_property": ["r²SCAN+U+rVV10 single point with electric field gradients (18 atoms, 96 k-points, spin-polarised): 26 s on 16 vCPUs (AMD EPYC).", "r²SCAN+U+rVV10 single point (18 atoms, 96 k-points, spin-polarised): 32 s on 16 vCPUs (AMD EPYC).", "Together these used 15 vCPU-minutes."]}}